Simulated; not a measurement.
{"material": "amorphous Si₈₀H₂₀ at 2.196 g/cm³", "family": "covalent amorphous films", "design": {"base": "Si", "second": "H", "second_percent": 20, "third": null, "third_percent": 0, "fourth": null, "fourth_percent": 0, "packing": 98}, "nominal_atomic_percent": {"H": 20.0, "Si": 80.0}, "method": "One cell of this glass, which learned potentials quenched from the melt and DFT then relaxed. One cell's values scatter about the glass's. Springs hindered gas molecules from forming while it was hot, and where there is Si they also hinder any O from bonding to C or H. The density is an input. So fast a quench leaves far more dangling bonds than a real film has, and the composition may really crystallise or unmix. VASP then calculated the cells in r²SCAN+rVV10 at one k-point, without spin. A cell counts as relaxed if no force is over 0.15 eV/Å. A learned potential proposes how the ions follow a strain or a field, and directions in which it slides are pinned. That can leave one cell's modulus a fifth too high. The moduli are Voigt's averages, an upper bound. Neighbours are counted within 0.4 Å of the sum of their covalent radii but not across four-membered rings, and their means are over the atoms other than hydrogen. The mean bond length averages each kind of bond's median, and leaves out bonds to hydrogen. The formation energy is from the elements' crystals and molecules, whose runs had their own cutoff and k-meshes, with no correction. The electrons' responses are plain r²SCAN's. ε∞ and the Born charges are from our DFT code, by perturbation theory on a 6×6×6 mesh, and the ions' part of κ from its r²SCAN+rVV10 forces at one k-point, all with the cells as VASP had relaxed them. VASP's spectrum, of independent electrons on a 2×2×2 mesh, serves only to test each cell's gap and ε∞. No index is given.", "check_against_measurements": {"summary": "Against measurements on deposited films, at their measured densities, this method's mean error, and its root-mean-square error in a change, were: Young's modulus 15% high and 31% (9 cases, and 4 with no value); index 31% high and 76% (10 cases, and 7 with no value); dielectric constant κ 4% low and 23% (13 cases, and 1 with no value). Over amorphous materials of all sorts, they were 1% high and 2% for 50 bond lengths, and 1% high and 13% for 53 coordination numbers. The index did no better than predicting no change. No formation energy or thermal conductivity was compared. Those cases had ε∞, the Born charges and the forces from VASP, so κ with our DFT code's hasn't been compared with measurements.", "properties": {"Young's modulus": {"bar": "missed, with an error in a change of 31%, against a bar of 22% and 143% for predicting no change", "least_change_taken_as_resolved": "37%"}, "dielectric constant κ": {"bar": "missed, with an error in a change of 23%, against a bar of 15% and 40% for predicting no change", "least_change_taken_as_resolved": "27%"}, "mean bond length": {"bar": "missed, with an error in a change of 2.7% among films, against a bar of 2% and 22% for predicting no change", "least_change_taken_as_resolved": "4%"}, "mean coordination number": {"bar": "missed, with an error in a change of 13% (15% among films), against a bar of 10% and 69% for predicting no change", "least_change_taken_as_resolved": "17%"}}, "failed": {"refractive index": "an error in a change of 76%, against a bar of 3.5% and 18% for predicting no change"}}, "atoms_in_the_cell": {"H": 22, "Si": 91}, "density_g_per_cm3": 2.196, "youngs_modulus_gpa": 97.827, "mean_coordination": 4.0, "mean_bond_length_angstrom": 2.357, "formation_energy_ev_per_atom": 0.253, "pressure_gpa": 0.691, "static_dielectric_constant": 15.609, "bulk_modulus_gpa": 65.523, "shear_modulus_gpa": 39.094, "electronic_dielectric_constant": 14.629, "hse06_gap_between_levels_at_gamma_ev": 1.351, "failures": [], "structure_from_the_learned_potential": {"cubic_cell_side_angstrom": 12.492, "positions_angstrom": {"H": [[12.434, 9.777, 1.385], [2.012, 2.535, 9.622], [4.416, 2.492, 5.047], [8.452, 3.892, 3.656], [6.348, 4.136, 6.576], [6.381, 0.807, 1.601], [3.953, 3.751, 8.68], [9.302, 8.269, 5.723], [2.942, 2.844, 3.261], [5.006, 4.316, 5.348], [1.998, 11.204, 9.458], [5.058, 5.687, 8.615], [9.623, 7.889, 3.694], [1.722, 10.599, 0.082], [1.117, 7.681, 2.245], [12.294, 5.859, 1.076], [3.158, 4.295, 10.438], [0.243, 9.46, 3.606], [5.407, 11.795, 8.589], [3.17, 9.056, 2.1], [11.386, 11.165, 5.015], [9.505, 12.44, 8.54]], "Si": [[10.173, 1.639, 5.905], [0.252, 2.398, 1.48], [1.287, 12.147, 6.695], [0.173, 3.333, 11.858], [10.662, 12.356, 11.423], [4.653, 2.435, 8.668], [12.018, 0.287, 0.785], [7.883, 1.544, 6.539], [10.226, 9.795, 7.373], [9.069, 1.525, 11.788], [1.781, 5.473, 5.436], [9.7, 5.452, 11.748], [5.24, 1.754, 10.82], [4.177, 9.175, 1.007], [10.56, 6.91, 9.964], [10.748, 3.449, 2.381], [1.349, 5.146, 7.799], [6.534, 8.266, 3.0], [1.276, 7.384, 11.249], [0.811, 3.209, 5.062], [0.859, 5.491, 0.082], [5.739, 9.85, 6.27], [9.03, 8.391, 8.97], [9.1, 1.745, 1.694], [12.235, 8.726, 6.578], [2.488, 8.713, 7.873], [1.373, 1.701, 10.669], [4.716, 8.691, 4.373], [5.876, 3.744, 11.995], [10.735, 5.563, 5.891], [12.005, 0.525, 9.659], [11.516, 5.61, 8.171], [3.965, 4.996, 11.475], [4.79, 8.877, 8.142], [9.609, 10.066, 1.536], [1.774, 9.962, 6.02], [0.82, 10.963, 1.204], [6.6, 7.264, 11.424], [8.066, 9.176, 10.962], [4.328, 7.168, 10.556], [3.63, 1.303, 5.495], [2.821, 4.689, 0.95], [3.667, 0.37, 1.375], [8.04, 12.411, 8.229], [6.043, 3.908, 1.873], [6.827, 0.654, 4.63], [8.024, 10.513, 6.678], [12.459, 6.883, 5.145], [1.02, 2.855, 7.374], [11.002, 3.511, 4.741], [4.939, 11.897, 5.289], [1.501, 0.92, 4.616], [10.155, 10.03, 11.751], [11.376, 1.97, 7.919], [5.585, 6.703, 7.655], [10.312, 3.764, 8.891], [8.262, 11.356, 4.487], [10.336, 12.26, 2.246], [8.838, 6.854, 5.836], [8.091, 4.568, 8.859], [0.422, 9.36, 8.778], [6.686, 3.163, 7.637], [10.452, 3.353, 11.143], [7.237, 6.463, 4.271], [5.544, 11.129, 1.102], [5.368, 5.75, 5.487], [3.329, 10.496, 4.293], [2.79, 1.339, 7.599], [12.023, 11.364, 8.074], [10.434, 12.208, 4.535], [3.049, 8.878, 11.535], [3.615, 6.584, 4.324], [7.95, 4.947, 2.715], [2.353, 6.743, 9.184], [3.08, 10.974, 10.447], [9.897, 5.647, 1.592], [5.586, 7.331, 1.111], [0.011, 8.068, 3.158], [2.655, 2.532, 1.837], [7.516, 5.133, 11.059], [4.401, 5.635, 2.289], [5.166, 10.687, 9.572], [3.262, 0.54, 11.582], [2.133, 11.86, 2.862], [11.877, 8.621, 10.758], [6.9, 1.818, 2.569], [7.46, 10.319, 2.48], [7.871, 6.689, 7.902], [10.333, 7.919, 2.388], [7.272, 0.558, 10.496], [6.611, 10.995, 11.389]]}}, "structure_relaxed_by_dft": {"cubic_cell_side_angstrom": 12.492, "positions_angstrom": {"H": [[12.399, 9.804, 1.392], [2.015, 2.498, 9.585], [4.434, 2.492, 5.025], [8.468, 3.889, 3.671], [6.177, 4.159, 6.707], [6.369, 0.841, 1.556], [3.925, 3.748, 8.667], [9.299, 8.306, 5.75], [2.919, 2.895, 3.254], [5.227, 4.286, 5.173], [1.938, 11.217, 9.495], [5.051, 5.615, 8.573], [9.705, 7.935, 3.75], [1.718, 10.593, 0.086], [1.14, 7.557, 2.17], [12.285, 5.822, 1.101], [3.207, 4.304, 10.408], [0.456, 9.388, 3.573], [5.432, 11.806, 8.58], [3.15, 9.072, 2.122], [11.416, 11.192, 5.048], [9.492, 0.003, 8.551]], "Si": [[10.15, 1.643, 5.914], [0.248, 2.412, 1.442], [1.298, 12.141, 6.735], [0.161, 3.361, 11.822], [10.646, 12.364, 11.426], [4.613, 2.42, 8.719], [12.031, 0.285, 0.771], [7.833, 1.554, 6.498], [10.213, 9.786, 7.364], [9.06, 1.541, 11.79], [1.795, 5.46, 5.463], [9.693, 5.462, 11.747], [5.222, 1.751, 10.864], [4.152, 9.187, 1.023], [10.545, 6.916, 9.962], [10.769, 3.465, 2.394], [1.351, 5.124, 7.825], [6.549, 8.282, 2.986], [1.246, 7.412, 11.276], [0.804, 3.197, 5.091], [0.841, 5.502, 0.082], [5.75, 9.824, 6.275], [8.992, 8.365, 8.958], [9.116, 1.741, 1.702], [12.242, 8.732, 6.553], [2.522, 8.677, 7.901], [1.361, 1.713, 10.669], [4.714, 8.676, 4.355], [5.879, 3.751, 12.015], [10.73, 5.576, 5.898], [11.995, 0.524, 9.675], [11.507, 5.62, 8.172], [3.98, 5.011, 11.466], [4.818, 8.845, 8.15], [9.629, 10.074, 1.534], [1.81, 9.963, 6.066], [0.825, 10.961, 1.216], [6.602, 7.262, 11.424], [8.057, 9.179, 10.951], [4.329, 7.198, 10.571], [3.657, 1.312, 5.524], [2.813, 4.695, 0.921], [3.624, 0.359, 1.375], [8.028, 12.44, 8.222], [6.053, 3.939, 1.887], [6.815, 0.617, 4.581], [8.014, 10.532, 6.672], [12.473, 6.868, 5.125], [0.99, 2.846, 7.398], [10.99, 3.519, 4.761], [4.923, 11.881, 5.327], [1.527, 0.919, 4.657], [10.147, 10.038, 11.747], [11.348, 1.961, 7.933], [5.56, 6.647, 7.618], [10.297, 3.77, 8.888], [8.28, 11.349, 4.473], [10.374, 12.27, 2.264], [8.846, 6.882, 5.84], [8.072, 4.536, 8.851], [0.429, 9.32, 8.751], [6.628, 3.129, 7.663], [10.436, 3.358, 11.138], [7.277, 6.505, 4.248], [5.533, 11.137, 1.106], [5.397, 5.747, 5.409], [3.329, 10.486, 4.302], [2.791, 1.349, 7.613], [12.019, 11.345, 8.105], [10.447, 12.213, 4.549], [3.038, 8.886, 11.551], [3.597, 6.573, 4.298], [7.974, 4.956, 2.724], [2.339, 6.722, 9.214], [3.061, 10.972, 10.437], [9.908, 5.666, 1.593], [5.585, 7.351, 1.104], [0.088, 8.017, 3.122], [2.646, 2.55, 1.829], [7.511, 5.13, 11.051], [4.386, 5.656, 2.262], [5.151, 10.689, 9.555], [3.235, 0.529, 11.582], [2.103, 11.859, 2.893], [11.859, 8.638, 10.742], [6.906, 1.827, 2.55], [7.464, 10.334, 2.465], [7.838, 6.659, 7.886], [10.379, 7.942, 2.42], [7.262, 0.571, 10.497], [6.591, 10.999, 11.38]]}}, "run_times": ["melt and quenches on learned NEPs in LAMMPS, and an anneal on PET-MAD-S 1.6, 6 runs (113 to 119 atoms): 5,018 to 6,293 s each on 4 vCPUs (AMD EPYC).", "r²SCAN response to a field in our DFT code (113 atoms): 124 s on one H100.", "r²SCAN+rVV10 force constants in our DFT code, along moves proposed by the learned potential PET-MAD-S 1.6 (113 atoms): 313 s on 8 vCPUs (Intel Xeon)."]}